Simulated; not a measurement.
{"formula": "Ba2ScPd4Sn3", "space_group": "P-4m2", "property": "electric field gradients and quadrupole couplings", "method": {"name": "r²SCAN", "program": "our DFT code", "known_error": "In our tests on 74 crystals, 83 quadrupole couplings of various elements lay typically 10% from the measured ones, and within 25% four times in five, though small ones can be far off."}, "notes": ["The gradients are for atoms at rest. Vzz is the tensor's principal value of largest size. A coupling is the size of eQVzz/h, for the isotope's tabulated quadrupole moment Q (Stone, IAEA, INDC(NDS)-0833, 2021). A site's number counts its element's sites in the structure's order.", "Spin–orbit coupling is left out, which can move the gradients at and beside Sn. In our tests it moved some heavy elements' by next to nothing, and Bi's in Bi₂Se₃ by over half."], "caution": "Some of these results are doubtful; see the notes after them.", "structure": {"cell": {"a": 4.661, "c": 11.213}, "sites": [["Ba", "2g", 0, 0.5, 0.2592], ["Sc", "1a", 0, 0, 0], ["Pd", "1c", 0.5, 0.5, 0.5], ["Pd", "1d", 0, 0, 0.5], ["Pd", "2g", 0, 0.5, 0.8661], ["Sn", "1b", 0.5, 0.5, 0], ["Sn", "2g", 0, 0.5, 0.6197]], "relaxed_in": "r²SCAN", "starting_structure": "a calculated one from the Alexandria database"}, "values": {"sites": {"Ba": {"Vzz_1e21_V_per_m2": 3.15, "asymmetry": 1.0, "isotope": "137Ba", "quadrupole_coupling_size_MHz": 18.0, "highest_NQR_line_MHz": 10.4}, "Sc": {"Vzz_1e21_V_per_m2": 4.07, "asymmetry": 0.0, "Vzz_axis": "along c", "isotope": "45Sc", "quadrupole_coupling_size_MHz": 21.6, "highest_NQR_line_MHz": 4.64}, "Pd1": {"Vzz_1e21_V_per_m2": 4.17, "asymmetry": 0.0, "isotope": "105Pd", "quadrupole_coupling_size_MHz": 66.5, "highest_NQR_line_MHz": 19.9}, "Pd2": {"Vzz_1e21_V_per_m2": 2.77, "asymmetry": 0.0, "isotope": "105Pd", "quadrupole_coupling_size_MHz": 44.2, "highest_NQR_line_MHz": 13.3}, "Pd3": {"Vzz_1e21_V_per_m2": 15.8, "asymmetry": 0.45, "isotope": "105Pd", "quadrupole_coupling_size_MHz": 252, "highest_NQR_line_MHz": 72.9}, "Sn1": {"Vzz_1e21_V_per_m2": 1.56, "asymmetry": 0.0}, "Sn2": {"Vzz_1e21_V_per_m2": -0.85, "asymmetry": 0.78}}}, "ground_state": {"method": "r²SCAN", "program": "our DFT code", "energy_above_hull_meV_per_atom": 84, "magnetic_order": "none"}, "notes_on_the_results": {"notes": ["The gradient at Pd1, Pd2 and Pd3 is what is left of large parts that cancel. In our repeats of gradients over 0.3 × 10²¹ V/m² that passed our other checks, our DFT code's and VASP's sizes differed by over a quarter at 3 of 36 sites of Pd and 12 of 55 of Pt.", "At Ba, Pd1, Pd2, Pd3, Sn1 and Sn2, a coarser mesh of k-points may change the gradient by up to a quarter, or by 0.04 × 10²¹ V/m² where it is small.", "Where the asymmetry is near 1, Vzz's sign and axis say little."]}, "run_times": {"this_property": ["Our DFT code, r²SCAN single point with electric field gradients, 2 runs (10 atoms): 22 s (768 k-points) and 28 s (1,620 k-points) on 16 vCPUs."]}}